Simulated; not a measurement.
{"formula": "Zr6Ni2N", "space_group": "C2/m", "property": "plasma frequency and Fermi velocity", "method": {"name": "r²SCAN", "program": "The DFT code and BoltzTraP2 26.3.1", "known_error": "In our tests on 28 metals, its plasma frequencies missed the measured ones by 13% in the median and were mostly too high, most of all in the magnets Fe and FeSn, at 1.7 and 2.6 times the measured."}, "notes": ["BoltzTraP2 interpolated the bands from 947 irreducible k-points. The sums over the Fermi surface are at 300 K, without spin–orbit coupling. The plasma frequency is Drude's, unscreened. All electrons are taken to have one mean free path λ, which isn't calculated. Correlations that make electrons heavier are left out."], "values": {"plasma_frequency_eV": 2.83, "rms_fermi_velocity_1e5_m_per_s": 2.76, "resistivity_times_mean_free_path_1e-16_ohm_m2": 18.1, "lowest_plasma_frequency_eV": 2.08, "highest_plasma_frequency_eV": 3.47, "resistivity_times_mean_free_path_along_best_axis_1e-16_ohm_m2": 12.8, "resistivity_times_mean_free_path_along_worst_axis_1e-16_ohm_m2": 29.7}, "structure": {"cell": {"a": 10.954, "b": 3.307, "c": 8.948, "beta": 92.18}, "sites": [["Zr", "4i", 0.0728, 0, 0.2433], ["Zr", "4i", 0.3635, 0, 0.44], ["Zr", "4i", 0.3699, 0, 0.0587], ["Ni", "4i", 0.2376, 0, 0.7498], ["N", "2a", 0, 0, 0]], "relaxed_in": "r²SCAN", "starting_structure": "a calculated one from the Alexandria database"}, "ground_state": {"method": "r²SCAN", "program": "dft", "energy_above_hull_meV_per_atom": 11, "magnetic_order": "none"}, "notes_on_the_results": {"notes": ["The plasma frequency is 3.47 eV along b, 2.76 at 11° from the normal to the bc plane and 2.08 at 11° from c, with a root mean square of 2.83. On their own k-mesh, these sums have 0.72 states per eV and atom at the Fermi level.", "The resistivity times λ is 12.8 × 10⁻¹⁶ Ω m² along b, 18.6 at 14° from the normal to the bc plane and 29.7 at 14° from c, with a harmonic mean of 18.1."]}, "run_times": {"this_property": ["r²SCAN single point with band energies, 5 runs (9 atoms, 288 k-points): from 11 s (bands at 128 k-points) to 31 s (bands at 947 k-points) on 16 vCPUs (AMD EPYC), summing to 94 s.", "BoltzTraP2, band interpolation and Boltzmann transport, 3 runs (9 atoms, 8 bands): from 4 s (348 irreducible k-points) to 8 s (947 irreducible k-points) on 4 vCPUs (AMD EPYC), summing to 17 s.", "Together these used 26 vCPU-minutes."]}}